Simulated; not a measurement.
{"series": "recombinative desorption, as the cover of the other sites changes (reaction: Cl* + H* → HCl(g); crystal: Si; face: (001)-2×1; a guest atom: with one As atom in the nearest like top site that isn't bonded to the site; at neighbouring atoms of two dimers in one row (Si–Cl and Si–H))", "what_changes": "the cover of the other sites", "about": "These values are gathered from the members' own records, and the series may have further members that aren't given here. A pair of members is compared in the methods that have both. The methods disagree on it if two put it in opposite orders, each by more than any stated margin, and it's otherwise too close to tell if one is within that margin. Signs are counted likewise. A percentage is null where the mean size is within the margin. Agreement between methods doesn't show that they're right.", "quantities": [{"quantity": "the largest rise on the whole way from the reactants to the products, any desorption included, in eV", "methods_and_checks": ["Plane-wave PAW DFT on slabs in the DFT code, with no zero-point terms. A learned potential proposed the structures, r²SCAN+rVV10 converged them, and any other method is a single point on those. This sort of step missed our check against measurements. Against 6 measured barriers to the desorption of H₂ from Si, Ge and diamond, and of HCl and HBr from Ge, with zero-point terms added and the lowest of our mechanisms for each, r²SCAN+rVV10 was off by 0.33 eV on average (15% of their mean size), and too high in 4. On the same structures the error was 0.34 eV (15%) in HSE06-D3(BJ), 0.43 eV (19%) in rev-vdW-DF2, 0.49 eV (21%) in RPBE. Of 8 differences over 0.3 eV between those cases, r²SCAN+rVV10 had the right sign in 8, and was off by 0.63 eV (39%) on average. Most of the references rest on desorption peaks with an assumed prefactor, and are uncertain by about 15%. The largest misses, on diamond, are each for one mechanism. RPBE has no dispersion term, so can put a state that dispersion binds, as it does a large adsorbed molecule, far too high. The methods' agreement is therefore also counted without it."], "members": [{"member": "H", "r²SCAN+rVV10": 3.15, "HSE06-D3(BJ)": 3.14, "rev-vdW-DF2": 3.09, "RPBE": 2.74}, {"member": "none", "note": "No saddle was found. Its own record lists a doubt.", "r²SCAN+rVV10": 2.86, "HSE06-D3(BJ)": 2.75, "rev-vdW-DF2": 2.44, "RPBE": 2.12}], "agreement": {"margin": 0.03, "all methods but RPBE": {"on_each_member's_sign": {"agree": 2, "disagree": 0}, "on_each_pair's_order": {"agree": 1, "disagree": 0}}, "all methods": {"on_each_member's_sign": {"agree": 2, "disagree": 0}, "on_each_pair's_order": {"agree": 1, "disagree": 0}}, "HSE06-D3(BJ) against r²SCAN+rVV10": {"on_each_member's_sign": {"agree": 2, "disagree": 0}, "on_each_pair's_order": {"agree": 1, "disagree": 0}, "mean_difference": -0.06, "mean_absolute_difference_as_percent_of_the_mean_size": 2.0, "mean_absolute_difference_in_changes_between_members_as_percent_of_their_mean_size": 34.5}, "rev-vdW-DF2 against r²SCAN+rVV10": {"on_each_member's_sign": {"agree": 2, "disagree": 0}, "on_each_pair's_order": {"agree": 1, "disagree": 0}, "mean_difference": -0.24, "mean_absolute_difference_as_percent_of_the_mean_size": 8.0, "mean_absolute_difference_in_changes_between_members_as_percent_of_their_mean_size": 124.1}, "RPBE against r²SCAN+rVV10": {"on_each_member's_sign": {"agree": 2, "disagree": 0}, "on_each_pair's_order": {"agree": 1, "disagree": 0}, "mean_difference": -0.575, "mean_absolute_difference_as_percent_of_the_mean_size": 19.1, "mean_absolute_difference_in_changes_between_members_as_percent_of_their_mean_size": 113.8}}}, {"quantity": "the reaction energy, in eV", "methods_and_checks": ["Plane-wave PAW DFT on slabs in the DFT code, with no zero-point terms. A learned potential proposed the structures, r²SCAN+rVV10 converged them, and any other method is a single point on those. This sort of step missed our check against measurements. Against 6 measured barriers to the desorption of H₂ from Si, Ge and diamond, and of HCl and HBr from Ge, with zero-point terms added and the lowest of our mechanisms for each, r²SCAN+rVV10 was off by 0.33 eV on average (15% of their mean size), and too high in 4. On the same structures the error was 0.34 eV (15%) in HSE06-D3(BJ), 0.43 eV (19%) in rev-vdW-DF2, 0.49 eV (21%) in RPBE. Of 8 differences over 0.3 eV between those cases, r²SCAN+rVV10 had the right sign in 8, and was off by 0.63 eV (39%) on average. Most of the references rest on desorption peaks with an assumed prefactor, and are uncertain by about 15%. The largest misses, on diamond, are each for one mechanism. RPBE has no dispersion term, so can put a state that dispersion binds, as it does a large adsorbed molecule, far too high. The methods' agreement is therefore also counted without it."], "members": [{"member": "H", "r²SCAN+rVV10": 3.15, "HSE06-D3(BJ)": 3.14, "rev-vdW-DF2": 3.09, "RPBE": 2.74}, {"member": "none", "note": "Its own record lists a doubt.", "r²SCAN+rVV10": 2.86, "HSE06-D3(BJ)": 2.75, "rev-vdW-DF2": 2.44, "RPBE": 2.12}], "agreement": {"margin": 0.03, "all methods but RPBE": {"on_each_member's_sign": {"agree": 2, "disagree": 0}, "on_each_pair's_order": {"agree": 1, "disagree": 0}}, "all methods": {"on_each_member's_sign": {"agree": 2, "disagree": 0}, "on_each_pair's_order": {"agree": 1, "disagree": 0}}, "HSE06-D3(BJ) against r²SCAN+rVV10": {"on_each_member's_sign": {"agree": 2, "disagree": 0}, "on_each_pair's_order": {"agree": 1, "disagree": 0}, "mean_difference": -0.06, "mean_absolute_difference_as_percent_of_the_mean_size": 2.0, "mean_absolute_difference_in_changes_between_members_as_percent_of_their_mean_size": 34.5}, "rev-vdW-DF2 against r²SCAN+rVV10": {"on_each_member's_sign": {"agree": 2, "disagree": 0}, "on_each_pair's_order": {"agree": 1, "disagree": 0}, "mean_difference": -0.24, "mean_absolute_difference_as_percent_of_the_mean_size": 8.0, "mean_absolute_difference_in_changes_between_members_as_percent_of_their_mean_size": 124.1}, "RPBE against r²SCAN+rVV10": {"on_each_member's_sign": {"agree": 2, "disagree": 0}, "on_each_pair's_order": {"agree": 1, "disagree": 0}, "mean_difference": -0.575, "mean_absolute_difference_as_percent_of_the_mean_size": 19.1, "mean_absolute_difference_in_changes_between_members_as_percent_of_their_mean_size": 113.8}}}]}